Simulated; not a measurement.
{"reaction": "Zr(OiPr)4 → Zr(OiPr)3 + OiPr", "what": "Loss of OiPr from tetraisopropoxozirconium as a radical, in the gas", "ligands": {"OiPr": "isopropoxo"}, "about": "Each species is calculated as one uncharged molecule in vacuum, in its lowest form found, whatever its form in a real solid, liquid or vapour. Molecules are chosen to fill series, and some have never been made.", "series": ["Loss of OiPr from M(OiPr)4 as a radical, in the gas", "Loss of X from Zr(OiPr)3X as a radical, in the gas", "Loss of X from ZrX4 as a radical, in the gas", "Loss of OiPr from Zr(OiPr)3Z as a radical, in the gas", "Loss of OiPr from Zr(OiPr)Z3 as a radical, in the gas", "Loss of OiPr from Zr(OiPr)ₙ(NMe2)₄₋ₙ as a radical, in the gas", "Loss of OiPr from Zr(OiPr)ₙCl₄₋ₙ as a radical, in the gas", "Loss of OiPr from Zr(OiPr)ₙCp₄₋ₙ as a radical, in the gas"], "method": {"program": "The DFT code, in Gaussian basis sets, with all electrons and scalar relativity (X2C).", "structures": "Shapes, conformers and spins were searched with the learned potential OrbMol-v2. The lowest few of each spin were then relaxed in PBE0-D3(BJ), which also gave the harmonic vibrations. That used x2c-TZVPPall on C and H, and the energies' basis on other atoms.", "energies": "Single points on those structures, each with a search for lower electronic states, in x2c-TZVPPall (quadruple zeta from K on) with added diffuse functions, and with no counterpoise correction. Open shells are unrestricted, and so is a singlet where that lowers it. Each species has the spin that is lowest in ωB97M-V, which is the main method. ωB97M(2) is a double hybrid. Its second-order term can fail badly for a partly filled d shell, above all in the first row.", "thermal_terms": "An ideal gas at 1 bar, of rigid rotors with PBE0-D3(BJ)'s unscaled harmonic vibrations. The entropy of modes under about 100 cm⁻¹ is damped by Grimme's formula. Only one conformer counts, so entropies and free energies of floppy molecules are rough. All the methods share these terms, and the spin–orbit shift.", "charges_and_bond_orders": "Intrinsic charges and spin populations come from the DFT code's own form of intrinsic atomic orbitals, and bond orders are Wiberg–Mayer indices in similar orbitals.", "spin_orbit_coupling": "Its shift is that of self-consistent two-component PBE0, in a triple-zeta basis with spin–orbit core potentials on heavy atoms. A light degenerate radical has its first-order lowering instead, and a free F, Cl or Br atom has its hydride's shift plus that lowering (an atom's from the DFT code's built-in PBE atom)."}, "check_against_measurements": "This reaction counts as unchecked, as the check had too few cases like it. On 30 measured transition metals' bond enthalpies (nearly all to F, Cl or methyl, and none of them to Zr or Hf), ωB97M-V is off by a mean of 18 kJ/mol (4.8%), and passes the marks that were set beforehand.", "check_of_the_search": "Of 139 random reactions that were searched again, with 2.5 times the effort and other random starts, 0 of 263 species and 2 of 32 saddles came out over 4 kJ/mol lower. The largest fall in a barrier was 41 kJ/mol (13%). The reaction enthalpies moved by a mean of 0.1 kJ/mol (0.04%). That leaves out 1 whose repeat hadn't ended.", "products_less_reactants": {"enthalpy_at_298_K_kJ_per_mol": {"ωB97M-V": 479.3, "PBE0-D3(BJ)": 462.1, "r²SCAN-D4": 455.3, "ωB97M(2)": 481.0}, "agreement": "The 4 values agree on its sign. They span 26 kJ/mol, or 5% of ωB97M-V's.", "its_parts_kJ_per_mol": {"ωB97M-V electronic energy": 489.0, "spin–orbit shift": -0.1, "PBE0-D3(BJ) zero-point energy": -9.0, "heating to 298 K": -0.6}, "PBE0-D3(BJ)_entropy_at_298_K_J_per_mol_K": 197, "ωB97M-V_Gibbs_energy_at_1_bar_kJ_per_mol": {"298 K": 421, "500 K": 377, "700 K": 334}, "D3(BJ)_dispersion's_part_of_PBE0's_value_kJ_per_mol": 17.7}, "the_broken_bond_in_PBE0-D3(BJ)": {"ligand": "OiPr", "distances_Å": {"Zr–O": 1.928}, "bond_order": 0.95, "relaxed_force_constant_N_per_m": 363, "ligand's_intrinsic_charge_e": -0.4, "ligand's_Bader_charge_e": -0.66, "electronic_energy_to_part_the_unrelaxed_fragments_kJ_per_mol": 503, "their_relaxation_afterwards_kJ_per_mol": {"the rest": -27, "the ligand": -5}}, "ceilings_on_the_rate": {"method": "A rough ceiling, as no path was searched: the equilibrium constant, times the rate at which the two products would rejoin if every collision of hard spheres 5 Å across did so, and at most kT/h. A barrier to rejoining, a change of spin or the need to line up makes the real rate lower, perhaps by powers of ten. It's the forward rate alone, in the high-pressure limit, so a small molecule at a reactor's pressure can be far slower, and a surface far faster. The rates aren't checked against measurements, and an error of 10 kJ/mol changes one 8-fold at 300 °C. The methods share their entropies, whose error can be tenfold too, and isn't in the spread.", "200 °C": {"log10_of_the_rate_per_s": {"ωB97M-V": -32.6, "PBE0-D3(BJ)": -30.7, "r²SCAN-D4": -29.9, "ωB97M(2)": -32.7}, "spread_across_methods_in_powers_of_ten": 2.8, "in_ωB97M-V": {"set_by": "the products' parting", "ΔH_kJ_per_mol": 478, "log10_of_the_prefactor_of_exp(−ΔH/RT)_per_s": 20.2}}, "300 °C": {"log10_of_the_rate_per_s": {"ωB97M-V": -23.3, "PBE0-D3(BJ)": -21.7, "r²SCAN-D4": -21.1, "ωB97M(2)": -23.4}, "spread_across_methods_in_powers_of_ten": 2.3, "in_ωB97M-V": {"set_by": "the products' parting", "ΔH_kJ_per_mol": 476, "log10_of_the_prefactor_of_exp(−ΔH/RT)_per_s": 20.2}}, "400 °C": {"log10_of_the_rate_per_s": {"ωB97M-V": -16.7, "PBE0-D3(BJ)": -15.4, "r²SCAN-D4": -14.8, "ωB97M(2)": -16.8}, "spread_across_methods_in_powers_of_ten": 2.0, "in_ωB97M-V": {"set_by": "the products' parting", "ΔH_kJ_per_mol": 475, "log10_of_the_prefactor_of_exp(−ΔH/RT)_per_s": 20.2}}}, "species": [{"species": "Zr(OiPr)4", "name": "tetraisopropoxozirconium", "formula": "C12H28O4Zr", "spin": "singlet", "starts_relaxed": {"by the learned potential": 48, "by DFT, until clearly higher": 2}, "in_PBE0-D3(BJ)": {"bonds_to_the_centre": [{"ligand": "OiPr", "count": 4, "distances_Å": {"Zr–O": 1.925}, "bond_order": 0.96, "relaxed_force_constant_N_per_m": 365, "ligand's_intrinsic_charge_e": -0.4}], "angles_degrees": {"O–Zr–O": [109, 110]}, "centre's_charge_e": {"intrinsic": 1.58, "Bader": 2.64}, "dipole_moment_D": 0.3, "highest_filled_level_eV": -7.37, "orbital_gap_eV": 7.09, "zero_point_energy_kJ_per_mol": 1026.6, "entropy_at_298_K_J_per_mol_K": 734, "strongest_harmonic_infrared_bands_[cm⁻¹,km/mol]": [[561, 245], [1048, 629], [1181, 274], [1203, 1596], [3125, 256]], "atoms_Å": "Zr 0.000 0.000 0.000; C -1.900 3.498 -0.674; C -1.552 2.406 -1.668; C -2.788 1.805 -2.311; O -0.813 1.406 -1.033; H -2.528 3.093 0.123; H -2.440 4.312 -1.161; H -0.994 3.905 -0.222; H -0.922 2.839 -2.457; H -3.352 2.564 -2.856; H -2.509 1.013 -3.007; H -3.437 1.375 -1.545; C 4.011 -0.273 0.479; C 3.213 -0.122 -0.803; C 3.539 1.171 -1.526; O 1.848 -0.177 -0.520; H 3.752 -1.206 0.982; H 5.083 -0.277 0.273; H 3.791 0.555 1.157; H 3.454 -0.964 -1.466; H 4.594 1.208 -1.804; H 2.938 1.264 -2.432; H 3.321 2.026 -0.881; C -2.673 -2.506 -1.709; C -1.609 -2.823 -0.675; C -0.616 -3.854 -1.178; O -0.938 -1.655 -0.312; H -2.209 -2.116 -2.618; H -3.244 -3.400 -1.969; H -3.364 -1.753 -1.327; H -2.102 -3.222 0.223; H -0.115 -3.485 -2.076; H 0.143 -4.053 -0.420; H -1.117 -4.793 -1.421; C -1.173 2.057 3.278; C -0.121 0.969 3.166; C 1.261 1.472 3.538; O -0.106 0.455 1.869; H -2.154 1.669 2.999; H -0.928 2.885 2.608; H -1.230 2.442 4.298; H -0.391 0.151 3.849; H 1.549 2.295 2.879; H 1.283 1.831 4.569; H 1.998 0.674 3.432"}}, {"species": "Zr(OiPr)3", "name": "triisopropoxozirconium", "formula": "C9H21O3Zr", "spin": "doublet", "⟨S²⟩_in_ωB97M-V": 0.751, "starts_relaxed": {"by the learned potential": 48, "by DFT, until clearly higher": 2}, "in_PBE0-D3(BJ)": {"bonds_to_the_centre": [{"ligand": "OiPr", "count": 3, "distances_Å": {"Zr–O": 1.923}, "bond_order": 0.99, "relaxed_force_constant_N_per_m": 372, "ligand's_intrinsic_charge_e": -0.39}], "angles_degrees": {"O–Zr–O": [120]}, "centre's_charge_e": {"intrinsic": 1.15, "Bader": 2.04}, "centre's_intrinsic_spin_population": 1.04, "dipole_moment_D": 0.16, "highest_filled_level_eV": -4.3, "orbital_gap_eV": 3.18, "zero_point_energy_kJ_per_mol": 769.6, "entropy_at_298_K_J_per_mol_K": 631, "strongest_harmonic_infrared_bands_[cm⁻¹,km/mol]": [[1048, 463], [1180, 338], [1200, 945], [3127, 161], [3132, 162]], "atoms_Å": "Zr 0.000 0.000 0.000; C -1.759 -2.781 2.358; C -1.619 -1.289 2.593; C -2.965 -0.604 2.737; O -0.902 -0.704 1.546; H -2.279 -3.261 3.190; H -0.778 -3.244 2.249; H -2.329 -2.964 1.443; H -1.046 -1.132 3.517; H -3.556 -0.746 1.829; H -3.523 -1.014 3.581; H -2.833 0.467 2.897; C 1.731 -1.050 -3.489; C 1.076 -1.950 -2.459; C 2.030 -3.005 -1.931; O 0.587 -1.184 -1.396; H 2.589 -0.538 -3.047; H 2.079 -1.628 -4.348; H 1.025 -0.297 -3.842; H 0.220 -2.455 -2.926; H 1.534 -3.631 -1.189; H 2.388 -3.645 -2.741; H 2.892 -2.529 -1.459; C 0.046 3.673 -1.780; C 0.293 3.288 -0.333; C -0.696 3.945 0.610; O 0.231 1.898 -0.196; H 0.765 3.178 -2.434; H 0.137 4.752 -1.917; H -0.960 3.370 -2.081; H 1.307 3.604 -0.055; H -1.715 3.646 0.352; H -0.500 3.643 1.640; H -0.630 5.033 0.550"}}, {"species": "OiPr", "name": "isopropoxyl radical", "formula": "C3H7O", "smiles": "CC(C)[O]", "spin": "doublet", "⟨S²⟩_in_ωB97M-V": 0.754}], "run_times": ["search over shapes, conformers and spins, with the learned potential OrbMol-v2, 3 runs (11 to 45 atoms): 14 to 540 s each on 4 vCPUs (AMD EPYC).", "PBE0-D3(BJ) relaxations and vibrations, in the DFT code, 2 runs (34 to 45 atoms): 945 to 1,026 s each on 16 vCPUs (AMD EPYC).", "single points in four functionals, with PBE0's charges and bond orders, in the DFT code, 2 runs (34 to 45 atoms): 316 to 390 s each on 16 vCPUs (AMD EPYC).", "PBE0-D3(BJ) relaxations and vibrations, in the DFT code (11 atoms): 35 s on 4 vCPUs (AMD EPYC).", "single points in four functionals, with PBE0's charges and bond orders, in the DFT code (11 atoms): 49 s on 4 vCPUs (AMD EPYC).", "PBE0 single points without and with spin–orbit coupling, in the DFT code, 2 runs (34 to 45 atoms): 58 to 191 s each on 16 vCPUs (AMD EPYC).", "PBE0 single points without and with spin–orbit coupling, in the DFT code (11 atoms): 33 s on 4 vCPUs (AMD EPYC).", "PBE0-D3(BJ) single points of the two unrelaxed fragments, in the DFT code (34 atoms): 20 s on 16 vCPUs (AMD EPYC)."]}